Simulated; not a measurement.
{"material": "amorphous In₇₉Zn₁₁Al₁₀ oxide", "nominal_atomic_percent": {"Al": 4.09, "In": 32.31, "O": 59.1, "Zn": 4.5}, "how_its_cells_were_made": "The learned potential PET-MAD-S 1.6 cooled 6 melts of about 99 atoms (starting temperature 3100 to 3600 K) at 69 to 230 K/ps, with its pressure corrected to DFT's, to 45% of their starting temperature, and then to 300 K in a few ps. VASP, in r²SCAN+rVV10 without spin, then relaxed each glass's atoms and volume at 0 K. Springs kept the hot anions from pairing. So fast a quench leaves more disorder than a real glass has, and the composition may really crystallise or unmix.", "cell": "Number 1 of 6. One cell's values scatter about the glass's.", "atoms_in_the_cell": {"Al": 4, "In": 32, "O": 59, "Zn": 5}, "structure": {"method": "A learned potential's quench, last relaxed in r²SCAN+rVV10 by our DFT code.", "cubic_cell_side_angstrom": 10.864, "positions_angstrom": {"Al": [[4.82, 7.42, 3.71], [9.22, 8.15, 9.69], [10.22, 1.15, 7.68], [4.35, 4.68, 6.63]], "In": [[3.32, 10.49, 0.13], [5.79, 10.52, 2.24], [3.68, 7.47, 0.29], [9.98, 6.31, 3.7], [5.96, 5.37, 1.85], [10.68, 9.91, 5.11], [5.8, 2.38, 0.06], [0.33, 2.23, 0.46], [3.04, 4.13, 0.51], [10.0, 6.77, 6.8], [3.26, 2.43, 8.85], [5.02, 2.75, 3.7], [7.19, 5.71, 9.26], [1.65, 8.17, 2.99], [2.1, 1.17, 2.97], [1.99, 2.08, 6.14], [1.76, 6.75, 8.78], [5.06, 0.2, 7.74], [8.73, 4.08, 1.65], [7.28, 2.93, 7.61], [3.71, 10.11, 4.88], [7.43, 1.03, 5.27], [8.47, 0.66, 10.33], [1.93, 9.8, 8.0], [10.5, 3.84, 8.89], [9.33, 0.3, 2.44], [8.32, 8.15, 1.77], [8.02, 9.64, 7.44], [4.84, 7.7, 7.53], [6.92, 4.99, 5.16], [7.37, 8.32, 4.74], [1.19, 4.38, 3.49]], "O": [[3.44, 6.17, 7.13], [0.42, 10.84, 6.9], [1.85, 3.14, 1.91], [0.6, 5.8, 5.16], [9.21, 8.73, 5.97], [7.08, 4.56, 0.28], [3.53, 1.38, 4.6], [3.15, 3.52, 7.07], [8.51, 6.36, 5.23], [10.15, 1.67, 9.39], [10.47, 8.43, 3.5], [9.95, 4.12, 3.42], [9.51, 0.77, 4.45], [2.18, 8.82, 1.13], [6.63, 7.17, 2.98], [1.64, 3.11, 9.93], [4.95, 9.2, 3.57], [8.57, 0.86, 7.17], [5.45, 6.85, 9.45], [10.83, 7.66, 10.23], [6.7, 9.99, 5.82], [9.12, 9.84, 9.16], [10.36, 4.28, 0.18], [0.58, 0.55, 1.7], [1.54, 10.62, 9.91], [8.55, 7.31, 8.26], [3.83, 0.66, 1.85], [6.13, 9.35, 8.38], [4.47, 0.88, 9.72], [7.1, 1.92, 9.37], [0.31, 5.56, 8.04], [4.75, 3.51, 1.73], [5.82, 1.72, 6.63], [9.14, 1.99, 1.19], [1.07, 6.17, 2.41], [1.03, 2.5, 4.4], [7.78, 9.69, 3.05], [2.9, 0.84, 7.52], [1.06, 8.02, 7.07], [2.32, 5.95, 10.68], [6.04, 4.78, 7.24], [6.78, 0.61, 0.74], [7.05, 4.21, 3.17], [8.03, 3.15, 5.61], [3.11, 7.61, 4.37], [4.75, 4.45, 4.88], [3.13, 8.3, 9.16], [7.81, 7.7, 10.69], [1.72, 10.14, 4.14], [4.26, 6.52, 2.13], [10.85, 2.67, 6.97], [3.84, 9.45, 6.8], [9.45, 9.79, 0.85], [4.96, 9.16, 0.59], [6.36, 1.25, 3.53], [8.54, 4.41, 8.41], [5.67, 7.15, 5.43], [9.21, 6.29, 1.77], [4.49, 3.71, 9.92]], "Zn": [[6.21, 8.62, 10.13], [2.12, 6.83, 5.82], [0.46, 9.55, 0.28], [9.9, 2.84, 5.02], [0.17, 6.1, 0.62]]}}, "density": {"method": "The volume that VASP's r²SCAN+rVV10 gave after the learned potential's quench.", "known_error": "It was 4% from the measured density (root mean square) in 45 oxide glasses and dense films.", "g_per_cm3": 6.54}, "thermal_conductivity": {"method": "Calculated by the harmonic theory of Allen and Feldman, in r²SCAN+rVV10 without spin, by our plane-wave PAW DFT code. That relaxed the cell's atoms again at its volume, to 0.003 eV/Å, and found its force constants by perturbation theory, at 500 eV and Γ. They were interpolated to 4×4×4 wavevectors, with the long-ranged forces of the Born charges. A mode's diffusivity sums its couplings to the others by the heat flux, and we gave that sum's delta function a Gaussian's standard deviation of 1 meV, which is four spacings of the lower half of the modes. The modes have Bose–Einstein statistics, and the structure is frozen at every temperature. Anharmonicity, the long free paths of sound waves, any electrons' heat and a film's interfaces are left out.", "known_error": "It usually reads low, and it failed its check on films. For about 55 bulk oxide glasses at room temperature, it gave a median 0.8 of the measured value, and 0.65 to 1.1 for eight in ten. About a quarter of those were measured as diffusivities, which we multiplied by our own heat capacities. For 19 oxide and nitride films the median was 0.8 too, but that range was 0.5 to 1.6, and it predicted the changes between one laboratory's films no better than assuming none. In–Zn and In–Ga–Zn oxides read 0.45 to 0.75, and no oxide of Hf or Zr could be checked. Other temperatures are nearly unchecked, and the cold values can be much lower still, as Si₃N₄'s was at 100 K.", "at_300_k_w_per_m_k": 0.775, "along_x_y_and_z_at_300_k_w_per_m_k": [0.742, 0.753, 0.829], "by_temperature_w_per_m_k": {"100 K": 0.435, "150 K": 0.572, "200 K": 0.667, "250 K": 0.731, "300 K": 0.775, "400 K": 0.827, "500 K": 0.855, "600 K": 0.871}}, "dielectric_response": {"method": "Perturbation theory in r²SCAN+rVV10 by our DFT code, on a shifted 2×2×2 mesh, with the ions' part from the harmonic modes at Γ. One soft mode can dominate that part in a cell.", "known_error": "These weren't themselves checked against measurements. In 356 oxide cells both constants were a median 2% above those of a method in VASP, whose static constant erred by about 25% against measured oxides. That one was 1.6 to 1.8 times too high for five of nine films with much La or Zr, and only 0.4 to 0.6 of the four highest measured constants, those of Nb₂O₅, SrTa₂O₆, LaLuO₃ and a bismuth borate.", "electronic_dielectric_constant": 4.41, "static_dielectric_constant": 18.0, "mean_born_charges_e": {"Al": 2.81, "In": 3.24, "O": -2.13, "Zn": 2.17}}, "notes_on_the_results": {"remarks": ["1 of the 6 melts showed Bragg peaks at first, and ended amorphous only when cooled again, faster."]}, "run_times": ["r²SCAN+rVV10 relaxation, perturbation theory with a field and Allen–Feldman sums in our DFT code (100 atoms): 723 s on 16 vCPUs (AMD EPYC)."]}